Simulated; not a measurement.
{"formula": "Au5In2Ge", "space_group": "P1", "property": "plasma frequency and Fermi velocity", "method": {"name": "r²SCAN", "program": "The DFT code and BoltzTraP2 26.3.1", "known_error": "In our tests on 28 metals, its plasma frequencies missed the measured ones by 13% in the median and were mostly too high, most of all in the magnets Fe and FeSn, at 1.7 and 2.6 times the measured."}, "notes": ["BoltzTraP2 interpolated the bands from 5714 irreducible k-points. The sums over the Fermi surface are at 300 K, without spin–orbit coupling. The plasma frequency is Drude's, unscreened. All electrons are taken to have one mean free path λ, which isn't calculated. Correlations that make electrons heavier are left out."], "caution": "The crystal's structure or ground state is in some doubt; see the notes after the results.", "values": {"plasma_frequency_eV": 5.21, "rms_fermi_velocity_1e5_m_per_s": 8.27, "resistivity_times_mean_free_path_1e-16_ohm_m2": 16.1, "lowest_plasma_frequency_eV": 4.93, "highest_plasma_frequency_eV": 5.57, "resistivity_times_mean_free_path_along_best_axis_1e-16_ohm_m2": 14.6, "resistivity_times_mean_free_path_along_worst_axis_1e-16_ohm_m2": 17.1}, "structure": {"cell": {"a": 5.468, "b": 5.483, "c": 5.551, "alpha": 98.94, "beta": 100.92, "gamma": 99.83}, "sites": [["Au", "1a", 0, 0, 0], ["Au", "1a", 0.075, 0.1158, 0.5231], ["Au", "1a", 0.5067, 0.1034, 0.9427], ["Au", "1a", 0.6296, 0.7304, 0.5419], ["Au", "1a", 0.9336, 0.4709, 0.8758], ["In", "1a", 0.0894, 0.5981, 0.3987], ["In", "1a", 0.4765, 0.6109, 1.0153], ["Ge", "1a", 0.5395, 0.1747, 0.434]], "relaxed_in": "r²SCAN", "starting_structure": "a calculated one from the Alexandria database"}, "ground_state": {"method": "r²SCAN", "program": "dft", "energy_above_hull_meV_per_atom": 67, "magnetic_order": "none"}, "notes_on_the_results": {"notes": ["The plasma frequency is 5.57 eV at 19° from [110], 5.11 at 25° from [011] and 4.93 at 11° from [1−11], with a root mean square of 5.21. On their own k-mesh, these sums have 0.30 states per eV and atom at the Fermi level.", "The resistivity times λ is 14.6 × 10⁻¹⁶ Ω m² at 19° from [110], 16.8 at 21° from c and 17.1 at 21° from [1−1−1], with a harmonic mean of 16.1.", "The remaining notes are on the crystal's structure and ground state.", "The crystal's relaxation moved far from the starting structure."]}, "run_times": {"this_property": ["r²SCAN single point with band energies, 12 runs (8 atoms, 315 k-points): from 26 s (bands at 272 k-points) to 48 s (bands at 1,143 k-points) on 16 vCPUs (AMD EPYC), summing to 7.9 min.", "BoltzTraP2, band interpolation and Boltzmann transport, 3 runs (8 atoms, 5 bands): from 8 s (272 irreducible k-points) to 20 s (2,003 irreducible k-points) on 4 vCPUs (Intel Xeon), summing to 38 s.", "BoltzTraP2, band interpolation and Boltzmann transport (8 atoms, 5 bands, 5,714 irreducible k-points): 81 s on 32 vCPUs (AMD EPYC).", "Together these used 2.9 vCPU-hours."]}}